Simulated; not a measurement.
{"fragment": "CH2CHCCH2O", "formula": "C4H5O", "face": "Ru(10-11)", "about": "Part of a network of reactions for the thermal atomic layer deposition of Ru on itself. The slab was cut from the crystal at rev-vdW-DF2's lattice (a = 2.711, c = 4.276 Å), and is 6.5 Å thick, with its lowest 50% of atoms held. In rev-vdW-DF2 its surface energy is 10% above that of the lowest face that was tried, (0001). In rev-vdW-DF2's tests of this slab with Cl, CO and an adatom, a finer k-mesh than the energies' moved an energy of adsorption by up to 0.02 eV (1.0%), a wider cell (where the site was the same) by 0.008 eV (0.4%), and more held layers by 0.09 eV (4.8%), where the percentages are of those energies' mean size.", "method": "Plane-wave PAW DFT. rev-vdW-DF2 made the structures and vibrations, from starts that learned potentials proposed, and r²SCAN+rVV10, optB88-vdW and RPBE are single points on those structures. optB88-vdW is close kin to rev-vdW-DF2, so their agreement shows little, and RPBE has no dispersion, so it binds large fragments too weakly. A star marks what is adsorbed. Each fragment is alone in its cell on a clean face, where a film that grows is crowded and rough. Energies are electronic, with no zero-point energy unless they say so. The slab is Ru56, with its lowest 28 atoms held, in a cell of 0.93 nm² by 22.5 Å, with a dipole correction. Its k-mesh is 2×2 shifted for structures and 3×3 for energies, which are extrapolated from a Gaussian smearing of 0.2 eV. Each energy had a search for lower electronic states. rev-vdW-DF2's also tested for a magnet, and the other methods have spin only where it found one. Free molecules and solids were relaxed in rev-vdW-DF2 too, in cells and meshes of their own, and each method has one cutoff for them and the slab. Atoms count as bonded within 1.22 times the sum of their covalent radii plus 0.1 Å, and hollows of different stacking aren't told apart. Wavenumbers are with the slab held still, so by the reduced mass the stretch of a bond to one of its atoms is too low, by up to about half where that atom is much the lighter.", "search": "The learned potential PET-MAD relaxed 112 starts, which were made by docking it at random sites. It then tried 96 changes to the lowest. Another learned potential relaxed 144 more starts. DFT relaxed 5 of the proposed structures.", "known_errors": ["Against 9 binding energies of H, O and small molecules on Ru, Rh and Ir, derived from measurements, the mean absolute error was 0.33 eV (29% of the mean size) in rev-vdW-DF2, 0.49 (43%) in r²SCAN+rVV10, 0.33 (29%) in optB88-vdW and 0.29 (25%) in RPBE. In rev-vdW-DF2, all of them were too strong. RPBE's error is mostly that of NH₃ and two alkanes, which it binds too weakly or not at all. In rev-vdW-DF2, 7 differences between them of over 0.2 eV (0.61 on average) were 25% off, and 100% had the right sign. So rev-vdW-DF2 missed our pass mark (0.2 eV and 25%, with differences under 50% off and 85% right in sign). Trends between faces are barely tested. No measured case had a halogen, a precursor or a large ligand, or was on Mo or a compound.", "A random 75 early fragments were searched again, about three times as hard and from another seed. In rev-vdW-DF2 that found a state over 0.1 eV lower (3% of a mean formation energy) in 6 of them, by at most 0.8 eV. The larger ones among them had had about 50 to 65 starts on PET-MAD, where later ones have 112."], "first_starts_that_became_something_else_on_PET-MAD": {"CH2CHCCHO* + H*": 9, "CH2CHCHCHO*": 2, "cyclo[CCH2OCH2CH]*": 1, "CHCH2CCH2O*": 1, "others": 1}, "formation_energy_eV": {"reaction": "4 CH4(g) + H2O(g) → CH2CHCCH2O* + 6.5 H2(g)", "rev-vdW-DF2": 2.32, "r²SCAN+rVV10": 2.58, "optB88-vdW": 2.36, "RPBE": 4.39, "range": "2.07 eV, 71% of their mean size (0.26 eV without RPBE)", "signs": "agree"}, "in_rev-vdW-DF2": {"bonded": "C to 2 Ru (×2); H to 1 Ru; C to 1 Ru; O to 2 Ru", "bonds_to_the_slab_Å": {"C1–Ru(s)": [2.14, 2.33], "H2–Ru(s)": [1.91], "C4–Ru(s)": [2.35], "C6–Ru(s)": [2.05, 2.14], "O10–Ru(s)": [2.08, 2.08]}, "own_bonds_Å": {"C1–H2": 1.17, "C1–C4": 1.47, "C4–C6": 1.43, "C6–C7": 1.51, "C7–O10": 1.44}, "bader_charge_e": -1.0, "bader_charges_e": {"C1": -0.25, "C4": -0.1, "C6": -0.3, "C7": 0.49, "O10": -0.97}, "work_function_eV": {"clean": 5.2, "with_it": 4.48}, "d_band_centre_of_the_bonded_atoms_when_clean_eV": -1.38, "largest_move_of_a_slab_atom_Å": 0.11, "wavenumbers_cm-1": "152 201 226 286 348 367 376 426 450 489 568 637 831 908 933 959 1035 1055 1123 1168 1200 1296 1353 1379 1406 2269 2869 2908 2978 2992", "poses_and_their_eV_above_it_on_the_structures_mesh": [["C to 2 Ru (×2); H to 1 Ru; C to 1 Ru; O to 2 Ru", 0.0], ["C to 2 Ru (×2); H to 1 Ru; C to 1 Ru; O to 2 Ru", 0.07], ["C to 2 Ru (×2); H to 1 Ru; C to 1 Ru; O to 2 Ru", 0.32], ["C to 1 Ru (×2); C to 2 Ru; O to 2 Ru", 0.54], ["C to 2 Ru (×2); H to 1 Ru; C to 1 Ru; O to 2 Ru", 0.57]], "structure_Å": "C1 0.00 0.00 1.68; H2 1.16 -0.08 1.66; H3 -0.32 -0.77 2.40; C4 -0.43 1.37 1.98; H5 -1.12 1.49 2.83; C6 0.24 2.53 1.48; C7 0.24 3.79 2.30; H8 -0.60 3.81 3.02; H9 1.19 3.87 2.87; O10 0.15 4.97 1.49; Ru(s) 1.29 -0.32 -0.23; Ru(s) -1.38 -0.32 0.09; Ru(s) -1.40 2.38 0.10; Ru(s) 1.30 2.41 -0.26; Ru(s) 1.30 5.11 -0.24; Ru(s) -1.39 5.14 0.10"}, "run_times": ["a search for a fragment's poses with the learned potential PET-MAD (66 atoms): 482 s on 16 vCPUs (AMD EPYC).", "relaxations with a learned potential, and not DFT (66 atoms): 18 s on one shared H100.", "rev-vdW-DF2 relaxation of a slab, 6 runs (56 to 66 atoms): 27 to 164 s each on 16 vCPUs (AMD EPYC, Intel Xeon).", "rev-vdW-DF2 single point on a slab, with a search for lower electronic states, 3 runs (56 to 66 atoms): 19 to 218 s each on 16 vCPUs (AMD EPYC).", "r²SCAN+rVV10 single point on a slab, with a search for lower electronic states, 2 runs (56 to 66 atoms): 134 to 145 s each on 16 vCPUs (AMD EPYC).", "optB88-vdW single point on a slab, with a search for lower electronic states, 2 runs (56 to 66 atoms): 45 to 55 s each on 16 vCPUs (AMD EPYC).", "RPBE single point on a slab, with a search for lower electronic states, 2 runs (56 to 66 atoms): 52 to 65 s each on 16 vCPUs (Intel Xeon).", "rev-vdW-DF2 force constants of an adsorbate by finite differences in the DFT code, 2 runs (66 atoms): 328 to 458 s each on 16 vCPUs (AMD EPYC)."]}